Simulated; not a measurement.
{"formula": "Cs3YbBr6", "space_group": "P4_2/m", "property": "orbital make-up of the electronic states", "method": {"name": "r²SCAN+rVV10, with Löwdin's projections of the states", "program": "our DFT code", "known_error": "In our tests on 61 crystals, our DFT code and VASP agreed within 0.05 eV on a centre and 1 point on a share nine times in ten, but another choice of orbitals often changes a share by 10 to 60% of itself, and typically moves a centre by 0.1 eV, or by 0.3 for an early metal's d and 0.7 for a metal's p."}, "notes": ["Our DFT code projects the states on free atoms' orbitals, made orthogonal by Löwdin's method, and our own script averages over energy, so counts and shares are approximate.", "A shell's centre is the mean energy of the middle 80% of its filled states, over all its element's atoms, and its marks are the means around their 10% and 90% points. Its count includes its share of the bonds, so a formally empty shell has one too.", "Energies are from the valence-band top, and states are counted down to −12 eV, or −17 for Cs 5p, Yb 5d and Br 4p. A shell may have gaps between its marks, so its centre is a mean and needn't be a level. Weight in a distant band can pull a mark far out, and the centre too.", "The shares of the highest filled and the lowest empty state are means over any states that are degenerate with them. Those within 0.3 eV can differ, since a flatter band nearby can outweigh that state.", "The rest of the states lies in shells that aren't named, such as most elements' outer s, or in no orbital, as between the atoms. Most metals' empty p shells aren't projected on, so their neighbours' counts and shares take in part of that weight.", "The empty d shell of Cs isn't projected on, so the other atoms' shares take in part of that weight.", "The d shell of Yb is wide enough to take in part of the neighbours' states, so its weight in the filled states can be too high.", "These states are calculated without spin–orbit coupling, which would split Br 4p, Cs 5p and Yb 4f.", "The remaining notes are on the crystal's structure and ground state.", "r²SCAN binds trivalent Yb too weakly, by about 0.6 eV for each Yb atom beyond its usual error, and divalent YbCl₂ by 0.4, in our tests against measurement. It also puts Yb's filled 4f levels too high, which narrows the gap of a compound of divalent Yb or closes it.", "Beside the open 4f shell of trivalent Ce, Eu or Yb, the gap in r²SCAN+rVV10 usually opens at the 4f levels, and was 4 to 8 times too narrow in our tests on five oxides.", "With spin–orbit coupling a gap in r²SCAN+rVV10 is usually too narrow, so it needn't be nearer the real one than the gap without.", "r²SCAN+rVV10 can choose the wrong magnetic order, or give one to a crystal that really has none."], "caution": "The crystal's structure or ground state is in some doubt; see the notes after the results.", "values": {"filled_shells": {"Cs 5p": {"electrons_per_atom": 6.0, "centre_eV": -6.5, "lower_mark_eV": -6.9, "upper_mark_eV": -6.3}, "Yb 5d": {"electrons_per_atom": 1.9, "centre_eV": null, "lower_mark_eV": null, "upper_mark_eV": -1.1}, "Yb 4f": {"electrons_per_atom": 13.2, "centre_eV": -1.53, "lower_mark_eV": -2.2, "upper_mark_eV": -0.7}, "Br 4p": {"electrons_per_atom": 5.5, "centre_eV": -0.99, "lower_mark_eV": -1.9, "upper_mark_eV": -0.2}}, "shares_within_0.3_eV_of_the_valence_band_top_percent": {"Br 4p": 92, "Yb 4f": 6, "the rest": 2}, "shares_within_0.3_eV_of_the_conduction_band_bottom_percent": {"Yb 4f": 78, "Br 4p": 21, "the rest": 1}, "shares_of_the_highest_filled_state_percent": {"Br 4p": 88, "Yb 4f": 10, "the rest": 2}, "shares_of_the_lowest_empty_state_percent": {"Yb 4f": 82, "Br 4p": 17, "the rest": 1}}, "structure": {"cell": {"a": 9.707, "c": 7.9}, "sites": [["Cs", "2a", 0, 0, 0], ["Cs", "4j", 0.4084, 0.2367, 0], ["Yb", "2c", 0, 0.5, 0], ["Br", "4j", 0.2714, 0.581, 0], ["Br", "8k", 0.0653, 0.307, 0.2452]], "relaxed_in": "r²SCAN+rVV10", "starting_structure": "a guess, made by putting other elements into another crystal's structure, and relaxing or resizing it with learned potentials"}, "ground_state": {"method": "r²SCAN+rVV10", "program": "our DFT code", "energy_above_hull_meV_per_atom": 0, "magnetic_order": "antiferromagnetic"}, "notes_on_the_results": {"notes": ["Part of Yb 5d lies far down, among the s bands, which pull its lower mark down to −13.2 eV, and can pull its centre too, which comes out at −4.10 eV, so neither is given as a value.", "The highest energy at which Cs 5p holds most of the states is −6.31 eV, and the next band begins 3.35 eV above that.", "The remaining notes are on the crystal's structure and ground state.", "In its magnetic order, a distortion strains the crystal by up to 0.2% and shifts atoms by up to 0.04 Å, which is averaged out in the structure that is given.", "The ground state's band edges weren't searched for again with spin–orbit coupling, so its gap with that may be too wide."]}, "run_times": {"this_property": ["Our DFT code, r²SCAN+rVV10 single point with density of states (40 atoms, 3×3×3 k-mesh, 150-point k-mesh for the density of states, spin-polarised): 24 min on 16 vCPUs (Intel Xeon)."]}}